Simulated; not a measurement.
{"formula": "Mg2TeS", "space_group": "P3m1", "property": "point defect", "of": {"defect": "Mg vacancy", "site": ["Mg", "1a", 0, 0, 0]}, "method": {"name": "r²SCAN+rVV10 supercell at one k-point, searched from several starting structures in PBEsol, corrected for its size, and set against HSE06's band edges", "program": "VASP 6.6.1, with our DFT code for the band edges and the permittivity, and pydefect 0.10.1 for the correction"}, "notes": ["Charges from +2 to −2 were calculated, in a supercell of 48 atoms whose images lie 11.0 Å apart. There, at one mean-value k-point, away from Γ, VASP relaxed 23 defect structures with PBEsol, and then, with r²SCAN+rVV10, the best at each charge that the defect held. A relaxation stops, often at its first step in the second functional, once it is predicted to gain under 4 meV more in the first or 8 meV in the second, and that gain is counted. One that runs out of steps may have up to 50 meV left. The size correction (after Kumagai and Oba) uses a static permittivity of 7.0 to 7.7 by axis. Of two sites it is on the one that is lowest at a charge of −2, by 0.20 eV in PBEsol. Its other charges were started only there, and on another site its levels may differ.", "The remaining notes are on the crystal's structure and ground state.", "The gap in r²SCAN+rVV10 is typically 20 to 30% too narrow, by our tests.", "With spin–orbit coupling a gap in r²SCAN+rVV10 is usually too narrow, so it needn't be nearer the real one than the gap without."], "caution": "Some of these results are doubtful; see the notes after them.", "structure": {"cell": {"a": 4.275, "c": 6.96}, "sites": [["Mg", "1a", 0, 0, 0], ["Mg", "1b", "1/3", "2/3", 0.4371], ["Te", "1a", 0, 0, 0.5984], ["S", "1b", "1/3", "2/3", 0.0867]], "relaxed_in": "r²SCAN+rVV10", "starting_structure": "a calculated one from the Open Quantum Materials Database"}, "values": {"stable_charges": null, "transition_levels": null, "formation_energy_with_fermi_level_at_valence_band_top_eV": null, "formation_energy_with_fermi_level_in_mid_gap_eV": null}, "ground_state": {"method": "r²SCAN+rVV10", "program": "our DFT code", "energy_above_hull_meV_per_atom": 91, "magnetic_order": "none"}, "notes_on_the_results": {"notes": ["The band edges are HSE06's, by our DFT code, 2.4 eV apart. Aligned by the mean electrostatic potential, HSE06's valence-band top lies 0.30 eV below r²SCAN+rVV10's, and its conduction-band bottom 0.03 eV above r²SCAN+rVV10's, whose gap is 2.07 eV with the supercell's settings. These values leave out spin–orbit coupling, which narrows the ground state's gap by 0.27 eV. Unless it is said below, a deep level stays put while those edges move, so its depth changes by that edge's shift.", "The defect's levels aren't settled, since at a charge of 0 the whole cell rearranged. Started from the same rearrangement, the perfect supercell gains nothing that matters in PBEsol, so the rearrangement is the defect's own, and reaches too far for this cell.", "The study goes on without counting those runs of the defect, so none of the numbers below is settled. As the Fermi level rises through the gap, the defect's charge goes from 0 to −1, then −2. (0/−1) isn't settled: at a charge of 0, a state that holds its hole may be missing. (−1/−2) lies 1.05 eV above the valence-band top and 1.35 eV below the conduction-band bottom: its hole traps itself on a single Te (one with 3 Mg neighbours). That comes from the closed shell's own orbital, counted from the band edge, which avoids the self-interaction that spreads such a carrier. This level moves with that edge, so HSE06's shift is no part of its depth. It isn't known whether the defect can turn positive.", "At a charge of −2, its 3 nearest S (at first 2.54 Å away) move about 0.3 Å outwards, and its nearest Te (at first 2.80 Å away) moves about 0.2 Å inwards. At a charge of −1 the defect has the trapped hole. 47% of its orbital is on one Te, with 34% in all on four more Te nearby. The first Te's 3 bonds to Mg, of 2.67 Å, lengthen by between 0.08 and 0.16 Å. The Te moves 0.22 Å relative to those neighbours.", "Formation energy, not settled: 1.57 eV with the Fermi level in mid-gap (2.68 eV or less at the valence-band top and −0.83 eV at the conduction-band bottom), under the conditions of growth that favour the defect most, with a chemical potential, counted from the element at 0 K, of −1.97 eV for Mg, in equilibrium with solid MgTe from the Materials Project and solid MgTe₂ from the Materials Project. Under the conditions that favour it least, it costs 1.97 eV more. Where the energy is below zero, the defect would form until it had moved the Fermi level. These energies put the crystal 91 meV per atom above its competing phases of other formulas, so it is taken as level with them, which narrows the chemical potentials' range or fixes them.", "At a charge of −1 the defect can capture an electron from the conduction-band bottom, which frees 1.35 eV. Its luminescence isn't settled, since its levels aren't, so these numbers are only for information. The atoms then move, by 4.0 amu^½ Å in mass-weighted distance, and give 0.37 eV to phonons, so the emission peaks at 0.99 eV. Of that relaxation, 0.13 eV is the correction for the cell's size, mostly for the ions' polarisation beyond it. The motion and its forces are only those within the cell. By the forces that set off that motion, the phonons' mean energy is 29 meV, and so the Huang–Rhys factor is 12. That makes the band 0.24 eV wide at half its height in the cold, and 0.34 eV at 300 K. The two states' parabolas cross 0.67 eV up, which is the classical barrier to capture without light. Any error in HSE06's gap passes into these energies.", "At a charge of 0 at least one starting structure didn't settle, or rearranged the whole cell, and is left out. At a charge of 0 or above, the vacancy's holes can bond the anions around it in many ways. So further starting structures brought those anions together, or moved one towards the empty site. The most promising new structures, if any, were also relaxed in r²SCAN+rVV10, and count where it finds them clearly lower. A still lower one isn't ruled out.", "These further numbers aren't settled. A state at a charge of 0 isn't counted, since the whole cell rearranged. If it is counted, then by r²SCAN+rVV10's own states, at +2, +1, 0, −1 and −2, without the trapped one, the metastable (0/−1) lies 0.05 eV above the valence-band top, (+2/−1) lies 0.14 eV above the valence-band top and the uncounted state at a charge of 0 misses being stable by 0.09 eV. A carrier in a wide orbital is counted from its band edge there, and moves with it from r²SCAN to HSE06. The energy of so spread a hole depends on the cell. At its one k-point, the perfect crystal's highest filled level lies 0.18 eV below the valence-band top.", "The remaining notes are on the crystal's structure and ground state.", "Another structure of this formula, one from Alexandria in space group I-42d, lies 35 meV per atom below the crystal."], "on_the_method": {"known_error": "This sort of defect wasn't checked systematically, but donors' levels deeper than 0.1 eV were 0.4 eV from measured ones on average, and anion vacancies' 0.6 eV; formation energies were 0.5 eV off for Schottky and Frenkel pairs, nearly all in halides, and a like calculation of neutral oxygen vacancies was 0.8 eV off."}}, "run_times": {"this_property": ["Our DFT code, r²SCAN single point, 2 runs (4 atoms): 9 s (108 k-points) and 10 s (450 k-points) on 4 vCPUs (AMD EPYC).", "Our DFT code, r²SCAN single point with band energies, 2 runs (4 atoms, 108 k-points): 6 s (bands at 3 k-points) and 11 s (bands at 69 k-points) on 4 vCPUs (AMD EPYC).", "Our DFT code, HSE06 single point (4 atoms, 108 k-points): 23 s on 16 vCPUs (Intel Xeon).", "Our DFT code, r²SCAN single point with band energies (4 atoms, 240 k-points, bands at 4 k-points): 4 s on 4 vCPUs (Intel Xeon).", "Our DFT code, r²SCAN DFPT Γ-point phonons, permittivity and Born charges with their ground state (4 atoms, 196 k-points, further k-points of its own for the field's response): 49 s on 4 vCPUs (Intel Xeon).", "pydefect, finite-size charge corrections, 26 runs: 1 to 3 s each on 4 vCPUs (AMD EPYC), summing to 56 s.", "Its runs, timed or not, include those on the perfect crystal, and any on an element, but not those behind its hull of competing phases."]}}